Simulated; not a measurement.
{"formula": "SrCu2F8", "space_group": "C2/m", "property": "dielectric response", "method": {"name": "r²SCAN perturbation theory for the field, and r²SCAN+rVV10 finite displacements for the vibrations, at 0 K", "program": "dft", "known_error": "In our tests against measurements, in r²SCAN, electronic permittivities under 5, in transition metals' compounds, were typically 10% off (4 crystals), and static ones under 20 were 4% off (85, mostly measured at room temperature)."}, "notes": ["In our tests on crystals that have gaps under 1.5 eV and no Pb or Bi, the electronic permittivity was up to 40% off.", "Our six compounds of Cu had electronic permittivities 15 to 38% too high.", "The indices and the reflectance, at normal incidence, hold well below the gap and above the vibrations, and the polarisability is by Clausius and Mossotti's relation. A single permittivity is a mean over directions, and the single index and the reflectance follow from the mean electronic permittivity. The principal indices are listed lowest first, and the birefringence is their spread.", "Tensors have x along a and y in the plane of a and b, and a Born tensor is that of the atom at its site's listed position, with a row for each direction of the field. An element's sites are numbered in the structure's order.", "The listed frequencies are harmonic, at Γ and transverse, with each degenerate set given once. Stability away from Γ wasn't calculated.", "The remaining notes are on the crystal's structure and ground state.", "In our tests on oxides and fluorides of Cu or Ag that is beyond divalent, the gap in r²SCAN+rVV10 was typically 45 to 65% narrower than HSE06's, which may itself be too wide."], "caution": "Some of these results are doubtful; see the notes after them.", "values": {"static_permittivity": 5.89, "electronic_permittivity": 2.64, "ionic_permittivity": 3.25, "refractive_index": 1.63, "principal_refractive_indices": [1.456, 1.682, 1.727], "birefringence": 0.271, "reflectance_below_the_gap": 0.057, "electronic_polarisability_Å3_per_formula_unit": 12.7, "static_permittivity_tensor": [[6.71, 0, 0.22], [0, 5.69, 0], [0.22, 0, 5.27]], "electronic_permittivity_tensor": [[2.82, 0, 0.07], [0, 2.98, 0], [0.07, 0, 2.12]], "born_charges_e": [{"site": "Sr", "mean": 2.86, "tensor": [[2.8, 0, -0.3], [0, 3.42, 0], [-0.02, 0, 2.37]]}, {"site": "Cu", "mean": 1.96, "tensor": [[2.16, 0, 0.07], [0, 2.17, 0], [0.02, 0, 1.56]]}, {"site": "F1", "mean": -0.92, "tensor": [[-1.67, 0, 0.14], [0, -0.4, 0], [0.02, 0, -0.68]]}, {"site": "F2", "mean": -0.78, "tensor": [[-1.16, 0, -0.02], [0, -0.22, 0], [0.02, 0, -0.96]]}, {"site": "F3", "mean": -0.85, "tensor": [[-0.36, 0.02, -0.02], [-0.09, -1.63, -0.3], [-0.03, -0.18, -0.55]]}], "infrared_active_frequencies_cm-1": [50, 82, 115, 119, 184, 205, 221, 256, 297, 309, 315, 501, 584, 643, 670], "permittivity_that_each_adds": [0.01, 1.01, 0.34, 0.53, 0.1, 0.39, 0.14, 0.37, 0.03, 0.0, 0.0, 0.0, 0.01, 0.15, 0.17], "other_optical_frequencies_cm-1": [49, 84, 127, 155, 156, 200, 209, 286, 302, 318, 333, 499, 585, 659, 674], "highest_polar_longitudinal_frequency_cm-1": 727}, "structure": {"cell": {"a": 8.623, "b": 7.346, "c": 4.858, "beta": 101.37}, "sites": [["Sr", "2a", 0, 0, 0], ["Cu", "4i", 0.3801, 0, 0.72], ["F", "4i", 0.1725, 0, 0.6654], ["F", "4i", 0.4109, 0, 0.2279], ["F", "8j", 0.12, 0.262, 0.2672]], "relaxed_in": "r²SCAN+rVV10", "starting_structure": "a calculated one from the Alexandria database"}, "ground_state": {"method": "r²SCAN+rVV10", "program": "dft", "energy_above_hull_meV_per_atom": 108, "magnetic_order": "none"}, "notes_on_the_results": {"notes": ["Light that passes straight through the layers has indices of 1.679 and 1.727, which differ by 0.048. The least direct gap is only 1.32 eV in r²SCAN+rVV10, whose gaps are usually too narrow, so the electronic permittivity and the figures that grow with it may be too large. In our tests r²SCAN's ε∞ was 7% above measurement in GaAs, but 29% in Cu₂O, whose band edge has d states.", "For a field straight across the layers the static permittivity is 5.27. Of the 3.25 that the ions add to the mean permittivity, 1.01 comes from the vibration at 82 cm⁻¹ (kinetic energy 56% Sr and 36% F), 0.53 from that at 119 cm⁻¹ (59% Sr, 31% F and 10% Cu) and 0.39 from that at 205 cm⁻¹ (60% F and 36% Sr). The polar vibrations' mean frequency, weighted by what each adds and taken over inverse squares, is 117 cm⁻¹.", "The lowest optical vibration's kinetic energy is 94% F, and the highest one's 62% F and 38% Cu.", "The structure's symmetry forbids piezoelectricity.", "The remaining notes are on the crystal's structure and ground state.", "Another structure of this formula, one from Alexandria in space group C2, lies 41 meV per atom below the crystal."]}, "run_times": {"this_property": ["r²SCAN+rVV10 finite-difference Γ-point phonons with their ground state (11 atoms, 180 k-points): 2.7 min on 16 vCPUs (Intel Xeon).", "r²SCAN DFPT permittivity and Born charges with their ground state (11 atoms, 180 k-points, further k-points of its own for the field's response): 33 s on 16 vCPUs (Intel Xeon).", "Together these used 52 vCPU-minutes."]}}